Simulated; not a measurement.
{"formula": "BaCuTeF", "space_group": "P4/nmm", "property": "an insulator's quasiparticle gap, as photoemission measures it", "method": {"name": "G₀W₀, starting from the crystal as relaxed in r²SCAN", "program": "dft", "settings": {"start": "HSE06"}, "as_run": ["G₀W₀ from HSE06, by the DFT code, on the structure that r²SCAN relaxed in the DFT code, with the screening's full dependence on frequency and without spin–orbit coupling or phonons."], "by_quantity": ["band gap, least direct gap: G₀W₀ from HSE06"], "in_general": "One step of many-body perturbation theory corrects a starting functional's band edges for screened exchange and correlation. Excitons, phonons and spin–orbit coupling, which usually lower absorption edges, are left out. Started from r²SCAN it averaged 0.1 eV above 24 simple solids' measured gaps, and started from HSE06 0.3, scattering by 0.2. Those tests extrapolated the basis, where this calculation takes the DFT code's correction for it, and their errors needn't hold where compact d or f levels form a band edge. The DFT code calculates the quasiparticle levels. Our own scripts extrapolate them in k-points, apply the DFT code's correction for the incomplete basis, interpolate the corrections onto the crystal's denser bands, and for heavy atoms may estimate spin–orbit coupling from its effect in r²SCAN."}, "notes": ["G₀W₀ from HSE06, by the DFT code, on the structure that r²SCAN relaxed in the DFT code, with the screening's full dependence on frequency and without spin–orbit coupling or phonons."], "caution": "Some of these results are doubtful; see the notes after them.", "structure": {"origin_choice": 2, "cell": {"a": 4.422, "c": 9.415}, "sites": [["Ba", "2c", 0.25, 0.25, 0.3433], ["Cu", "2a", 0.75, 0.25, 0], ["Te", "2c", 0.25, 0.25, 0.8401], ["F", "2b", 0.75, 0.25, 0.5]], "relaxed_in": "r²SCAN", "starting_structure": "a calculated one from the Materials Project"}, "values": {"band_gap_by_G₀W₀_from_HSE06_in_eV": 2.54, "least_direct_gap_by_G₀W₀_from_HSE06_in_eV": 2.54, "excess_of_the_least_direct_gap_over_the_band_gap_by_G₀W₀_from_HSE06_in_eV": 0}, "notes_on_the_results": {"notes": ["Band gap by G₀W₀: 2.54 eV, direct, at Γ. Other k-points, in another valley or along a flat band, lie so near an edge in energy that whether the gap is direct is too close to tell. Taken at face value, the valence band is 0.02 eV lower at Z than at Γ.", "In HSE06, G₀W₀'s two edge states lie 1.94 eV apart. With bare exact exchange in place of HSE06's exchange and correlation they would lie 8.0 eV apart, so screening takes back 5.5 eV. The quasiparticles' weights Z are 0.78 at the top and 0.81 at the bottom.", "Convergence: 64 k-points, with the screening and the empty bands cut off at 100 eV, give an unconverged 2.18 eV between the final edge states. Extrapolating the mesh, from 32 and 64 points, changes that by −0.03 eV. The DFT code's own correction for the incomplete basis, taken from two further runs on that finer mesh, one without it and one with it and with the program's own choice of bands and screening cutoff, changes those states' separation by +0.38 eV. The numerical error is about ±0.25 eV, mostly from the basis. That error's share from the basis isn't measured for this crystal, but is taken as 40% of the correction, and at least 0.25 eV.", "The compact d levels of Cu converge very slowly with the basis in GW, so where they form a band edge, the gap rests on the DFT code's correction for that basis, and may be off by a few tenths of an eV. Spin–orbit coupling narrows r²SCAN's gap by 0.16 eV."], "on_the_method": {"caveats": ["The compact d levels of Cu converge very slowly with the basis in GW, so where they form a band edge, the gap rests on the DFT code's correction for that basis, and may be off by a few tenths of an eV.", "The numerical error is about ±0.25 eV, mostly from the basis. That error's share from the basis isn't measured for this crystal, but is taken as 40% of the correction, and at least 0.25 eV."], "uncertainty_of_the_calculation": {"band gap": "0.25 eV"}}}, "run_times": {"this_calculation": ["G₀W₀@HSE06 quasiparticle energies with their ground state (8 atoms, 32 k-points, 470 bands, 100 eV screening cutoff): 63 s on 4 vCPUs (AMD EPYC).", "G₀W₀@HSE06 quasiparticle energies with their ground state (8 atoms, 64 k-points, 470 bands, 100 eV screening cutoff): 43 s on 16 vCPUs (AMD EPYC).", "G₀W₀@HSE06 quasiparticle energies without the basis correction, with their ground state (8 atoms, 64 k-points, 470 bands, 100 eV screening cutoff): 39 s on 16 vCPUs (Intel Xeon).", "G₀W₀@HSE06 quasiparticle energies with the basis correction, with their ground state (8 atoms, 64 k-points, 299 bands, 100 eV screening cutoff): 37 s on 16 vCPUs (Intel Xeon).", "r²SCAN single point with band energies (8 atoms, 75 k-points, bands at 11 k-points): 5 s on 4 vCPUs (AMD EPYC).", "r²SCAN+SOC single point with band energies (8 atoms, 75 k-points, with a search for the band edges over many further k-points): 6 s on 16 vCPUs (AMD EPYC).", "Together these used 38 vCPU-minutes."]}}